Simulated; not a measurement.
{"formula": "TaCo2", "space_group": "Fd-3m", "property": "lattice thermal conductivity", "of": {"temperature_K": 600}, "method": {"name": "the phonons' Boltzmann equation with three-phonon, four-phonon and isotope scattering but none by electrons or spins, and wave-like tunnelling between branches, on forces from r²SCAN", "program": "The DFT code, phono3py 4.13 and FourPhonon 1.3, with our own scripts for the force constants", "known_error": "In our test on six metals, against the lattice's part in published calculations that have the electrons' scattering, three came within 15% and three were about 2 to 4 times too high, and four carbides and nitrides that we checked for their high values were 4 to 9 times too high."}, "notes": ["The conductivity is a mean over directions, for the perfect lattice as it is at 0 K, whether or not that survives to this temperature.", "The force constants were fitted to the forces in 78 randomly displaced supercells, without the long-range forces of Born charges, which need a gap.", "The forces are those of the ferromagnetic state that was calculated, at 0 K. Heat that the spins carry is left out, and so is their scattering of phonons. That scattering would lower the lattice's part, above all where the spins are disordered.", "In r²SCAN the crystal has no gap, or one of under 0.1 eV. Heat that electrons carry, which is most of a good metal's, is left out, and so is their scattering of phonons. In our test, InAs, InSb and black phosphorus, whose calculated gaps are under 0.1 eV, came within 13% of their measured conductivities. Cu, TiC and θ-TaN came within 15% of the lattice's part in published calculations that have that scattering, but W was 4 times as high. Al was about 2 to 3.5 times as high as published even without it. TiN, HfN, TaC and NbC, which were checked for their high values, were 4 to 9 times as high as published lattice parts.", "The strongest bonds set the cubic forces' share, which says little of a loosely held atom.", "The carriers' medians are weighted by the heat that each mode carries, and that of the free path needn't be the product of the other two. These medians follow whichever modes still carry the heat, so more scattering can raise them.", "Branches are counted from the lowest at each wavevector.", "The phonons' mesh has 2,197 wavevectors, and a listed mode's share of the heat is that of all its equivalent wavevectors together. The modes nearest Γ also stand for the longer waves that the mesh misses, so their shares, and those of the lowest frequencies, depend on the mesh.", "Tunnelling between branches is in the conductivity, and is left out of the shares of the heat and of the medians. Tunnelling isn't calculated again for any figure in grains, with one isotope or without four-phonon scattering.", "The grains' walls are taken to scatter every phonon.", "The heat capacity and the diffusivity too are the vibrations' alone.", "The supercells' electrons are smeared by 0.2 eV, which weakens any anomaly that comes from the Fermi surface.", "Wavevectors q are in the reciprocal axes of the conventional cell.", "The values leave out spin–orbit coupling.", "The remaining notes are on the crystal's structure and ground state.", "A real form can lie above another if it is made at high pressure or temperature. DFT can also misrank two forms, as r²SCAN puts rutile above anatase, and hcp Co above bcc.", "r²SCAN puts the magnetic metals Cr, Fe and Co too low in energy beside many of their compounds, so one that has been made can seem unstable, most of all where that element is among its competing phases.", "r²SCAN can give a metal moments that are too large, or that the real one lacks, and can choose the wrong order."], "caution": "The crystal's structure or ground state is in some doubt; see the notes after the results.", "structure": {"origin_choice": 2, "cell": {"a": 6.754}, "sites": [["Ta", "8a", 0.125, 0.125, 0.125], ["Co", "16d", 0.5, 0.5, 0.5]], "relaxed_in": "r²SCAN", "starting_structure": "a measured one from the Crystallography Open Database"}, "values": {"conductivity_W_per_m_K": 7.6, "isotopically_pure_conductivity_W_per_m_K": 7.6, "conductivity_in_100_nm_grains_W_per_m_K": 6.1, "lattice_thermal_diffusivity_mm2_per_s": 2.4, "isochoric_heat_capacity_MJ_per_m3_K": 3.17, "heat_carriers": {"median_free_path_nm": 7.2, "median_speed_km_per_s": 2.2, "median_lifetime_ps": 3.8, "percent_of_heat_capacity_that_carries_half_the_heat": 8.1}, "frequency_below_which_heat_is_carried_cm-1": {"50%": 151, "90%": 228}, "percent_of_heat_by_frequency_cm-1": {"0 to 25": 9, "25 to 50": 15, "50 to 75": 15, "75 to 100": 3, "100 to 125": 4, "125 to 150": 3, "150 to 175": 13, "175 to 200": 13, "200 to 225": 14, "225 to 250": 6, "over 250": 5}, "percent_of_heat_by_branch": {"1": 14, "2": 11, "3": 18, "4": 1, "5": 2, "6": 2, "7 to 18": 53}, "modes_that_carry_the_most_heat": [{"branch": 3, "at": "q = (1/13, 1/13, 1/13)", "equivalent_wavevectors": 8, "frequency_cm-1": 34, "speed_km_per_s": 4.8, "lifetime_ps": 32, "percent_of_heat": 3.8}, {"branch": 2, "at": "q = (1/13, 1/13, 1/13)", "equivalent_wavevectors": 8, "frequency_cm-1": 16, "speed_km_per_s": 2.4, "lifetime_ps": 120, "percent_of_heat": 3.4}, {"branch": 1, "at": "q = (1/13, 1/13, 1/13)", "equivalent_wavevectors": 8, "frequency_cm-1": 16, "speed_km_per_s": 2.4, "lifetime_ps": 120, "percent_of_heat": 3.4}, {"branch": 3, "at": "q = (3/13, 1/13, 1/13)", "equivalent_wavevectors": 24, "frequency_cm-1": 59, "speed_km_per_s": 4.0, "lifetime_ps": 17, "percent_of_heat": 2.7}, {"branch": 3, "at": "q = (2/13, 0, 0)", "equivalent_wavevectors": 6, "frequency_cm-1": 36, "speed_km_per_s": 4.5, "lifetime_ps": 32, "percent_of_heat": 2.3}, {"branch": 3, "at": "q = (2/13, 2/13, 0)", "equivalent_wavevectors": 12, "frequency_cm-1": 52, "speed_km_per_s": 4.2, "lifetime_ps": 20, "percent_of_heat": 2.0}, {"branch": 1, "at": "q = (3/13, 1/13, 1/13)", "equivalent_wavevectors": 24, "frequency_cm-1": 32, "speed_km_per_s": 2.5, "lifetime_ps": 19, "percent_of_heat": 1.2}, {"branch": 1, "at": "q = (2/13, 2/13, 0)", "equivalent_wavevectors": 12, "frequency_cm-1": 24, "speed_km_per_s": 2.1, "lifetime_ps": 40, "percent_of_heat": 1.0}], "heat_capacity_weighted_anharmonic_linewidth_percent_of_frequency": 1.1, "cubic_forces_at_classical_thermal_displacements_percent_of_harmonic": 16, "four_phonon_percent_of_heat_carrying_phonons_scattering": 11, "tunnelling_percent_of_conductivity": 5}, "ground_state": {"method": "r²SCAN", "program": "dft", "energy_above_hull_meV_per_atom": 34, "magnetic_order": "ferromagnetic"}, "notes_on_the_results": {"notes": ["The conductivity would be 13% higher without four-phonon scattering, and 2% lower in the relaxation-time approximation.", "Our own correction for the longest sound waves, which phono3py's mesh samples poorly, gives 7% of the conductivity.", "A separate calculation of its harmonic spectrum, by frozen waves, found no imaginary mode at its own wavevectors.", "The remaining notes are on the crystal's structure and ground state.", "Another structure of this formula, one built by analogy in space group I4/mmm, lies 12 meV per atom below the crystal."]}, "run_times": {"this_property": ["Drawing of randomly displaced supercells: 1 s on 4 vCPUs (AMD EPYC).", "r²SCAN single point, 82 runs (spin-polarised): from 28 s (18 atoms, 60 k-points) to 2.5 min (30 atoms, 50 k-points) on 16 vCPUs, summing to 83 min.", "phono3py and FourPhonon, phonon Boltzmann transport with three-phonon scattering and randomly sampled four-phonon processes, after a fit of force constants to given forces (6 atoms, 2,197 three-phonon q-points): 1.8 min on 16 vCPUs (AMD EPYC).", "Together these used 23 vCPU-hours."]}}